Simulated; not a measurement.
{"formula": "LaY2ZrO", "space_group": "P4/mmm", "property": "orbital make-up of the electronic states", "method": {"name": "r²SCAN, with Löwdin's projections of the states", "program": "our DFT code", "known_error": "In our tests on 61 crystals, our DFT code and VASP agreed within 0.05 eV on a centre and 1 point on a share nine times in ten, but another choice of orbitals often changes a share by 10 to 60% of itself, and typically moves a centre by 0.1 eV, or by 0.3 for an early metal's d and 0.7 for a metal's p."}, "notes": ["Our DFT code projects the states on free atoms' orbitals, made orthogonal by Löwdin's method, and our own script averages over energy, so counts and shares are approximate."], "caution": "The crystal's structure or ground state is in some doubt; see the notes after the results.", "structure": {"cell": {"a": 4.732, "c": 5.307}, "sites": [["La", "1a", 0, 0, 0], ["Y", "2e", 0, 0.5, 0.5], ["Zr", "1c", 0.5, 0.5, 0], ["O", "1b", 0, 0, 0.5]], "relaxed_in": "r²SCAN", "starting_structure": "a calculated one from the Alexandria database"}, "values": {"filled_shells": null, "shares_at_the_fermi_level_percent": null}, "ground_state": {"method": "r²SCAN", "program": "our DFT code", "energy_above_hull_meV_per_atom": 122, "magnetic_order": "ferromagnetic", "kind_of_order_is_decided_in_this_method": false}, "notes_on_the_results": {"notes": ["A run for this analysis departs from the ground state's: a moment differs by 0.19 μB. So one of the two isn't converged, or they are in different states. For that reason its figures, which follow, don't count as the crystal's values. Filled states per atom, of the shells that this analysis covers, with their centre, and in brackets their mean energies around the 10% and the 90% mark: La 5d, 2.4 electrons at −1.17 eV (−3.93 to −0.29); La 4f, 0.2 electrons at −0.98 eV (−5.00 to −0.08); Y 4d, 1.9 electrons at −1.42 eV (−5.25 to −0.23); Zr 4d, 2.9 electrons at −0.73 eV (−1.63 to −0.14); O 2p, 4.8 electrons at −5.37 eV (−6.15 to −4.65). Energies are from the Fermi level, and states are counted down to −12 eV. A shell may have gaps between its marks, and a little weight in a distant band can pull either one far out. The d shells of La and Y are wide enough to take in part of their neighbours' states, so their counts can be too high. The f shell of La is empty in the free atom, so what is counted in it is mixed in from other states, and depends much on the projection.", "A run for this analysis departs from the ground state's: a moment differs by 0.19 μB. So one of the two isn't converged, or they are in different states. For that reason its figures, which follow, don't count as the crystal's values. States at the Fermi level, per eV and per atom of each element: La 5d 0.664, La 4f 0.197, Y 4d 0.719, Zr 4d 1.995 and O 2p 0.023. So the states there are 14% La 5d, 4% La 4f, 29% Y 4d, 41% Zr 4d and 12% in other orbitals. The d shells of La and Y are wide enough to take in part of their neighbours' states, so their shares can be too high. The f shell of La is empty in the free atom, so its share depends much on the projection. All the states, of both spins, per eV and atom: 0.977 at the Fermi level. Below it they average 1.111 over 0.3 eV and 1.046 over 1.5 eV, and above it 0.847 and 0.824. Within 1.5 eV of the Fermi level, and averaged over about 0.1 eV, that density is highest (1.41) at −0.40 eV, and stays above half of that from −1.53 to +0.47 eV, which reaches beyond those 1.5 eV. It is lowest (0.62) at +0.60 eV.", "The remaining notes are on the crystal's structure and ground state.", "DFT often gives a metal weak moments that the real one lacks, so this one's may not be real."]}, "run_times": {"this_property": ["Our DFT code, r²SCAN single point with density of states, 3 runs (5 atoms, 2,548-point k-mesh for the density of states, spin-polarised): from 23 s (448 k-points) to 44 s (1,210 k-points) on 16 vCPUs (AMD EPYC), summing to 1.8 min."]}}